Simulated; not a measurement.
{"formula": "Cu6AgAu5", "space_group": "Cmmm", "property": "electric field gradients and quadrupole couplings", "method": {"name": "r²SCAN", "program": "dft", "known_error": "These runs use's own PAW data, which differ from the ground state's."}, "notes": ["The gradients are for atoms at rest. Vzz is the tensor's principal value of largest size. A coupling is the size of eQVzz/h, for the isotope's tabulated quadrupole moment Q (Stone, IAEA, INDC(NDS)-0833, 2021). A site's number counts its element's sites in the structure's order.", "Spin–orbit coupling is left out, which can move the gradients at and beside Au. In our tests it moved some heavy elements' by next to nothing, and Bi's in Bi₂Se₃ by over half."], "caution": "Some of these results are doubtful; see the notes after them.", "structure": {"cell": {"a": 4.058, "b": 12.176, "c": 7.046}, "sites": [["Cu", "4k", 0, 0, 0.2506], ["Cu", "8n", 0, 0.3323, 0.2499], ["Ag", "2b", 0.5, 0, 0], ["Au", "2c", 0.5, 0, 0.5], ["Au", "4i", 0, 0.1651, 0], ["Au", "4j", 0, 0.1662, 0.5]], "relaxed_in": "r²SCAN", "starting_structure": "a calculated one from the Alexandria database"}, "values": {"sites": {"Cu1": {"Vzz_1e21_V_per_m2": 0.93, "asymmetry": 0.7, "isotope": "63Cu", "quadrupole_coupling_size_MHz": 4.93, "highest_NQR_line_MHz": 2.66}, "Cu2": {"Vzz_1e21_V_per_m2": -0.71, "asymmetry": 0.84, "isotope": "63Cu", "quadrupole_coupling_size_MHz": 3.76, "highest_NQR_line_MHz": 2.09}, "Ag": {"Vzz_1e21_V_per_m2": 3.73, "asymmetry": 0.19}, "Au1": {"Vzz_1e21_V_per_m2": 5.65, "asymmetry": 0.03, "Vzz_axis": "along c", "isotope": "197Au", "quadrupole_coupling_size_MHz": 74.7, "highest_NQR_line_MHz": 37.3}, "Au2": {"Vzz_1e21_V_per_m2": 3.81, "asymmetry": 0.14, "Vzz_axis": "along c", "isotope": "197Au", "quadrupole_coupling_size_MHz": 50.4, "highest_NQR_line_MHz": 25.3}, "Au3": {"Vzz_1e21_V_per_m2": 5.01, "asymmetry": 0.06, "Vzz_axis": "along c", "isotope": "197Au", "quadrupole_coupling_size_MHz": 66.2, "highest_NQR_line_MHz": 33.1}}}, "ground_state": {"method": "r²SCAN", "program": "dft", "energy_above_hull_meV_per_atom": 21, "magnetic_order": "none"}, "notes_on_the_results": {"notes": ["At Au1, a coarser mesh of k-points changes the gradient by 5%.", "By Löwdin's projections in the DFT code, Au1's d orbitals hold 9.76 electrons, and dxy + dx²−y² − (dxz + dyz)/2 − dz² is −0.01, with z along the axis of Vzz; Au2's d orbitals hold 9.76 electrons, and dxy + dx²−y² − (dxz + dyz)/2 − dz² is −0.01, with z along the axis of Vzz; Au3's d orbitals hold 9.76 electrons, and dxy + dx²−y² − (dxz + dyz)/2 − dz² is −0.01, with z along the axis of Vzz. These counts move charge from anions to cations, so they compare only between sites with like neighbours, and to about 0.03 electron. A positive imbalance makes Vzz more positive, but uneven p orbitals, which aren't counted, often outweigh it.", "The gradient at Au1, Au2 and Au3 is less sure than the known error says. Those of linear gold(I) were 11 to 38% too small, and those of square-planar gold(III) up to 1.9 mm/s off, most of all where the measured one is near zero.", "At Cu1, Cu2 and Ag, a coarser mesh of k-points may change the gradient by up to a quarter, or by 0.04 × 10²¹ V/m² where it is small.", "Where the asymmetry is near 1, Vzz's sign and axis say little.", "The remaining notes are on the crystal's structure and ground state.", "The crystal's relaxation began in space group P2/m with 12 atoms in the primitive cell, and ended within 0.03 Å of the higher symmetry of space group Cmmm."]}, "run_times": {"this_property": ["r²SCAN single point with electric field gradients (12 atoms, 1,120 k-points): 2.4 min on 4 vCPUs (Intel Xeon).", "r²SCAN single point with electric field gradients on a coarser k-mesh as a check (12 atoms, 480 k-points): 1.7 min on 4 vCPUs (Intel Xeon).", "r²SCAN single point (12 atoms, 480 k-points): 54 s on 4 vCPUs (Intel Xeon).", "Together these used 20 vCPU-minutes."]}}